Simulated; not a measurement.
{"formula": "CeRh2B2C", "space_group": "I4/mmm", "property": "magnetic ground state among collinear orders", "method": {"name": "r²SCAN", "program": "dft", "known_error": "On compounds of Ce, Yb and the actinides in our tests, it told rightly whether a magnet has a net moment or is an antiferromagnet in 29 of 41, and gave moments to 30 of 43 that have no magnetic order."}, "notes": ["The moments are spins alone, and a site's is that within a sphere whose radius is about 0.4 of its atom's shortest bond.", "r²SCAN leaves the 4f electron of trivalent Ce at the Fermi level, which can make an insulator a metal. A partly filled 4f shell has several states in r²SCAN, and a calculation can end in one that is up to 0.1 eV per atom above the lowest.", "r²SCAN can give a metal moments that are too large, or that the real one lacks, and can choose the wrong order.", "The moment on Ce is the spin alone, without the orbital moment, which opposes the spin and is usually larger."], "caution": "Some of these results are doubtful; see the notes after them.", "values": {"magnetic_order": "antiferromagnetic", "kind_of_order_is_decided_in_this_method": true, "net_moment_μB_per_formula_unit": 0.0, "site_moments_μB": {"Ce": [0.55, -0.55]}, "list_of_orders": [{"order": "the ground state's order (spins opposed in all of the Ce–Ce pairs at 3.84 Å and half at 5.77 Å)", "energy_meV_per_magnetic_atom": -11.3}, {"order": "spins opposed in none of the Ce–Ce pairs at 3.84 Å and all at 5.77 Å", "energy_meV_per_magnetic_atom": -7.3}, {"order": "parallel spins", "energy_meV_per_magnetic_atom": 0}, {"order": "spins opposed in half of the Ce–Ce pairs at 3.84 Å and half at 5.77 Å", "energy_meV_per_magnetic_atom": 0.5}]}, "structure": {"cell": {"a": 3.843, "c": 10.17}, "sites": [["Ce", "2a", 0, 0, 0], ["Rh", "4d", 0, 0.5, 0.25], ["B", "4e", 0, 0, 0.3522], ["C", "2b", 0, 0, 0.5]], "relaxed_in": "r²SCAN", "starting_structure": "a measured one from the Crystallography Open Database"}, "ground_state": {"method": "r²SCAN", "program": "dft", "energy_above_hull_meV_per_atom": 0}, "notes_on_the_results": {"notes": ["By their coarse meshes of k-points, the list's energies can be several meV off.", "Spins are opposed in all of the Ce–Ce pairs at 3.84 Å and in none at 5.44 Å. The spins form alternating (110) layers, 2.7 Å apart.", "This is the lowest state found from five collinear starts. The list's distances and energies, per Ce, are from rougher runs with fewer k-points, on the structure relaxed from parallel spins. With the two compared states relaxed and with the full k-points, this state lies 11.6 meV per Ce below parallel spins. The list leaves out the state without moments, which lies at +21."]}}